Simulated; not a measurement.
{"formula": "GdCoGa2", "space_group": "Cmmm", "property": "electric field gradients and quadrupole couplings", "method": {"name": "r²SCAN", "program": "dft", "known_error": "In our tests on 74 crystals, none a known magnet or with a U, 83 quadrupole couplings lay typically 10% from the measured ones, but small ones can be far off, and in four salts with nearly degenerate d orbitals Fe's Mössbauer splittings were mostly 1.6 to 3 times too large."}, "notes": ["The gradients are for atoms at rest. Vzz is the tensor's principal value of largest size. A coupling is the size of eQVzz/h, for the isotope's tabulated quadrupole moment Q (Stone, IAEA, INDC(NDS)-0833, 2021). A site's number counts its element's sites in the structure's order.", "Spin–orbit coupling is left out, which can move the gradients at and beside Gd. In our tests it moved some heavy elements' by next to nothing, and Bi's in Bi₂Se₃ by over half.", "The gradient at Gd is less sure than the known error says: in our tests on three metals, Gd's was 0.4 to 1.6 times the measured one.", "The gradients are those of the magnetic state, whose order, uneven filling of the orbitals or slight distortion can give a site a gradient or an asymmetry that the structure's symmetry forbids. Where it makes a site's atoms differ, the largest is given. An NQR line leaves out the hyperfine field of that order, which would split it.", "The remaining notes are on the crystal's structure and ground state.", "r²SCAN puts the magnetic metals Cr, Fe and Co too low in energy beside many of their compounds, so one that has been made can seem unstable, most of all where that element is among its competing phases.", "r²SCAN can give a metal moments that are too large, or that the real one lacks, and can choose the wrong order."], "caution": "Some of these results are doubtful; see the notes after them.", "values": {"sites": {"Gd": {"Vzz_1e21_V_per_m2": 8.21, "asymmetry": 0.2, "isotope": "155Gd", "quadrupole_coupling_size_MHz": 252, "highest_NQR_line_MHz": 127}, "Co": {"Vzz_1e21_V_per_m2": -5.26, "asymmetry": 0.31, "isotope": "59Co", "quadrupole_coupling_size_MHz": 53.4, "highest_NQR_line_MHz": 11.3}, "Ga1": {"Vzz_1e21_V_per_m2": 13.8, "asymmetry": 0.36, "Vzz_axis": "along a", "isotope": "69Ga", "quadrupole_coupling_size_MHz": 56.9, "highest_NQR_line_MHz": 29.1}, "Ga2": {"Vzz_1e21_V_per_m2": 13.4, "asymmetry": 0.18, "Vzz_axis": "along c", "isotope": "69Ga", "quadrupole_coupling_size_MHz": 55.5, "highest_NQR_line_MHz": 27.9}, "Ga3": {"Vzz_1e21_V_per_m2": -6.75, "asymmetry": 0.93, "Vzz_axis": "along b (towards a neighbouring Co)", "isotope": "69Ga", "quadrupole_coupling_size_MHz": 27.9, "highest_NQR_line_MHz": 15.8}}}, "structure": {"cell": {"a": 4.09, "b": 17.634, "c": 4.046}, "sites": [["Gd", "4i", 0, 0.3558, 0], ["Co", "4j", 0, 0.0731, 0.5], ["Ga", "2a", 0, 0, 0], ["Ga", "2c", 0.5, 0, 0.5], ["Ga", "4j", 0, 0.2085, 0.5]], "relaxed_in": "r²SCAN", "starting_structure": "a calculated one from the Materials Project"}, "ground_state": {"method": "r²SCAN", "program": "dft", "energy_above_hull_meV_per_atom": 49, "magnetic_order": "antiferromagnetic"}, "notes_on_the_results": {"notes": ["By Löwdin's projections, Ga1's p orbital along the axis of Vzz holds 0.64 electrons, and the two across it 0.88 each on average; Ga2's p orbital along the axis of Vzz holds 0.64 electrons, and the two across it 0.88 each on average; Ga3's p orbital along the axis of Vzz holds 0.89 electrons, and the two across it 0.78 each on average. These counts move charge from anions to cations, so they compare only between sites with like neighbours, and to about 0.03 electron. In our tests such counts followed large changes of a gradient, but not always those of about 10%.", "At Gd and Co, a coarser mesh of k-points may change the gradient by up to a quarter, or by 0.04 × 10²¹ V/m² where it is small.", "Where the asymmetry is near 1, Vzz's sign and axis say little.", "The remaining notes are on the crystal's structure and ground state.", "In its magnetic order, a distortion strains the crystal by up to 0.2% and shifts atoms by up to 0.01 Å, which is averaged out in the structure that is given."]}, "run_times": {"this_property": ["r²SCAN single point with electric field gradients, 2 runs (16 atoms, spin-polarised): 3.5 min (288 k-points) and 6.3 min (640 k-points) on 16 vCPUs (AMD EPYC).", "r²SCAN single point (16 atoms, 288 k-points, spin-polarised): 5.6 min on 16 vCPUs (AMD EPYC).", "Together these used 4.1 vCPU-hours."]}}